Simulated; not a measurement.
{"formula": "LaPO4", "space_group": "Cmcm", "property": "spin–orbit splittings at the band edges", "method": {"name": "r²SCAN with spin–orbit coupling", "program": "dft", "known_error": "In our tests on 11 semiconductors with no atom heavier than tellurium, r²SCAN's split-off energies were typically 5% under the measured ones (in Carrier and Wei, arXiv:cond-mat/0403409), while its gaps are usually too narrow, and its spin splittings have had only one test against measurement (Sakano et al., arXiv:1205.3005)."}, "notes": ["The bands, and so the gap, were made self-consistent with spin–orbit coupling, with no atom moved.", "The crystal has an inversion, which with time reversal keeps every level twofold, so no band's spins are split.", "Coordinates of k are in the reciprocal axes of the conventional cell.", "The remaining notes are on the crystal's structure and ground state.", "The gap in r²SCAN is typically 20 to 30% too narrow, by our tests."], "values": {"r²SCAN_gap_without_the_coupling_eV": 5.43, "r²SCAN_gap_with_the_coupling_eV": 5.39, "valence_top_at": "zone-boundary point k = (1, 0, 0)", "conduction_bottom_at": "Γ", "valence_spin_splitting_meV": 0, "valence_spin_splitting_coefficient_α_eV_Å": 0, "conduction_spin_splitting_meV": 0, "conduction_spin_splitting_coefficient_α_eV_Å": 0}, "measured": ["Measured on LaPO4 (P21/c): band gap 8.7 eV.", "Measured on LaPO4 (P21/c): optical gap 8.0 eV (host exciton creation energy near 10 K)."], "structure": {"cell": {"a": 7.193, "b": 6.413, "c": 7.287}, "sites": [["La", "4c", 0, 0.1502, 0.25], ["P", "4c", 0, 0.6529, 0.25], ["O", "8f", 0, 0.2006, 0.5819], ["O", "8g", 0.1716, 0.5098, 0.25]], "relaxed_in": "r²SCAN", "starting_structure": "a calculated one from the Open Quantum Materials Database"}, "ground_state": {"method": "r²SCAN", "program": "dft", "energy_above_hull_meV_per_atom": 25, "magnetic_order": "none"}, "notes_on_the_results": {"notes": ["Without the coupling, neither edge is a threefold level that lies clear of the other bands, so no split-off energy is given.", "The remaining notes are on the crystal's structure and ground state.", "The crystal lies 25 meV per atom above another structure of this formula, a measured one (COD 9001647) in space group P2_1/c."]}, "run_times": {"this_property": ["r²SCAN+SOC single point with band energies (12 atoms, 72 k-points, with a search for the band edges over many further k-points): 12 s on 16 vCPUs (AMD EPYC)."]}}